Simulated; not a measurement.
{"formula": "SrC2", "space_group": "C2/c", "property": "dielectric response", "method": {"name": "r²SCAN perturbation theory, at 0 K", "program": "dft", "known_error": "In our tests against measurements, in r²SCAN, electronic permittivities of main-group and closed-shell compounds were typically 4% too high (65 crystals), and static ones under 20 were 4% off (85, mostly measured at room temperature)."}, "notes": ["The indices and the reflectance, at normal incidence, hold well below the gap and above the vibrations, and the polarisability is by Clausius and Mossotti's relation. A single permittivity is a mean over directions, and the single index and the reflectance follow from the mean electronic permittivity. The principal indices are listed lowest first, and the birefringence is their spread.", "Tensors have x along a and y in the plane of a and b, and a Born tensor is that of the atom at its site's listed position, with a row for each direction of the field.", "The listed frequencies are harmonic, at Γ and transverse, with each degenerate set given once. Stability away from Γ wasn't calculated.", "The remaining notes are on the crystal's structure and ground state.", "The gap in r²SCAN is typically 20 to 30% too narrow, by our tests."], "structure": {"cell": {"a": 7.04, "b": 4.455, "c": 7.717, "beta": 107.29}, "sites": [["Sr", "4e", 0, 0.1796, 0.25], ["C", "8f", 0.2218, 0.3543, 0.9439]], "relaxed_in": "r²SCAN", "starting_structure": "a calculated one from the Materials Project"}, "values": {"static_permittivity": 8.49, "electronic_permittivity": 3.36, "ionic_permittivity": 5.13, "refractive_index": 1.83, "principal_refractive_indices": [1.78, 1.853, 1.866], "birefringence": 0.086, "reflectance_below_the_gap": 0.086, "electronic_polarisability_Å3_per_formula_unit": 6.07, "static_permittivity_tensor": [[8.45, 0, -0.2], [0, 8.22, 0], [-0.2, 0, 8.81]], "electronic_permittivity_tensor": [[3.17, 0, 0.03], [0, 3.48, 0], [0.03, 0, 3.43]], "born_charges_e": [{"site": "Sr", "mean": 2.31, "tensor": [[2.32, 0, 0.03], [0, 2.3, 0], [-0.04, 0, 2.32]]}, {"site": "C", "mean": -1.16, "tensor": [[-1.16, 0, -0.01], [-0.04, -1.15, -0.11], [0.02, -0.01, -1.16]]}], "infrared_active_frequencies_cm-1": [203, 210, 214, 245, 247, 306], "permittivity_that_each_adds": [1.16, 1.85, 1.05, 0.53, 0.54, 0.0], "other_optical_frequencies_cm-1": [64, 109, 138, 213, 226, 263, 282, 1915, 1916], "highest_polar_longitudinal_frequency_cm-1": 355}, "measured": ["Measured on SrC2 (I4/mmm): highest zone-centre phonon 1850 cm⁻¹ (powder).", "Measured on SrC2 (I4/mmm): highest zone-centre phonon 1852 cm⁻¹ (Raman)."], "ground_state": {"method": "r²SCAN", "program": "dft", "energy_above_hull_meV_per_atom": 0, "magnetic_order": "none"}, "notes_on_the_results": {"notes": ["Of the 5.13 that the ions add to the mean permittivity, 1.85 comes from the vibration at 210 cm⁻¹ (kinetic energy 79% C and 21% Sr), 1.16 from that at 203 cm⁻¹ (87% C and 13% Sr) and 1.05 from that at 214 cm⁻¹ (88% C and 12% Sr). The polar vibrations' mean frequency, weighted by what each adds and taken over inverse squares, is 215 cm⁻¹.", "The lowest optical vibration's kinetic energy is 84% Sr and 16% C, and the highest one's 100% C.", "The structure's symmetry forbids piezoelectricity."]}, "run_times": {"this_property": ["r²SCAN DFPT Γ-point phonons, permittivity and Born charges with their ground state (6 atoms, 144 k-points, 192-point k-mesh for the field's response in a reduced basis): 51 s on 16 vCPUs (AMD EPYC)."]}}